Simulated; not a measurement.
{"formula": "Ru3Al2Si3", "space_group": "P-1", "property": "point defect", "of": {"defect": "N on Si's site", "site": ["Si", "2i", 0.2657, 0.0253, 0.5227]}, "method": {"name": "HSE06 supercell at one k-point, with the atoms held where r²SCAN left them after a search in PBEsol, and corrected for its size", "program": "VASP 6.6.1, with our DFT code for the band gap and the permittivities, and pydefect 0.10.1 for the correction"}, "notes": ["Charges from +1 to −3 were calculated, in a supercell of 80 atoms whose images lie 10.5 Å apart. There, at one mean-value k-point, away from Γ, VASP relaxed 22 defect structures with PBEsol, and then, with r²SCAN, the best at each charge that the defect held. A relaxation stops, often at its first step in the second functional, once it is predicted to gain under 4 meV more in the first or 8 meV in the second, and that gain is counted. One that runs out of steps may have up to 50 meV left. The size correction (after Kumagai and Oba) uses a static permittivity of 35 to 43 by axis, from our DFT code's perturbation theory with r²SCAN. That functional gives this crystal a direct gap of only 0.19 eV, so the permittivity is a rough one, from a coarse k-mesh that avoids the points of high symmetry. Of three sites it is on the one that is lowest at a charge of +1, by 0.00 and 0.24 eV in PBEsol. Its other charges were started only there, and on another site its levels may differ.", "Only the nearest neighbours are listed, so longer bonds may be left out.", "The remaining notes are on the crystal's structure and ground state.", "In an intermetallic compound, boride, carbide or silicide of a transition metal, the gap in r²SCAN can be too wide as well as too narrow."], "caution": "Some of these results are doubtful; see the notes after them.", "structure": {"cell": {"a": 4.756, "b": 6.635, "c": 7.817, "alpha": 102.7, "beta": 106.35, "gamma": 100.59}, "sites": [["Ru", "2i", 0.0399, 0.2886, 0.4217], ["Ru", "2i", 0.1372, 0.32, 0.0571], ["Ru", "2i", 0.3683, 0.0269, 0.2343], ["Al", "2i", 0.048, 0.643, 0.2681], ["Al", "2i", 0.4219, 0.6749, 0.0592], ["Si", "2i", 0.1891, 0.9771, 0.8884], ["Si", "2i", 0.2657, 0.0253, 0.5227], ["Si", "2i", 0.4589, 0.5848, 0.6484]], "relaxed_in": "r²SCAN", "starting_structure": "a guess, made by putting other elements into another crystal's structure, and relaxing or resizing it with learned potentials"}, "values": {"host_band_gap_eV": 0.6, "stable_charges": null, "transition_levels": [{"charges": "0/-1", "above_valence_band_eV": null, "below_conduction_band_eV": null}, {"charges": "-1/-2", "above_valence_band_eV": null, "below_conduction_band_eV": null}, {"charges": "-2/-3", "above_valence_band_eV": null, "below_conduction_band_eV": null}]}, "ground_state": {"method": "r²SCAN", "program": "our DFT code", "energy_above_hull_meV_per_atom": 0, "magnetic_order": "none"}, "notes_on_the_results": {"notes": ["VASP then ran HSE06 on two of the defect's structures and on the perfect cell, with the atoms held. Those are the states that were stable in r²SCAN or might become so, and the hybrid hasn't tested any other charge. The valence-band top is the perfect cell's highest level, moved by r²SCAN's step from its k-point to the true top, and the gap of 0.6 eV is HSE06's by our DFT code.", "As the Fermi level rises through the gap, the defect's charge seems to go from 0 to −1, then −2, then −3. (0/−1) isn't settled: at a charge of 0, a further hole may well be held like the one before it, but this method can't show by how much. (−1/−2) isn't settled: at a charge of −1, a further hole may well be held like the one before it, but this method can't show by how much. (−2/−3) isn't settled: at a charge of −2, its hole might trap itself in so polar a crystal, and no distortion that would trap it was calculated. It isn't known whether the defect can turn positive.", "Counting from the valence-band top, the study from r²SCAN's energies, in the same gap, has (0/−1) not settled; (−1/−2) not settled; (−2/−3) not settled. Not all of that study's levels are settled.", "At a charge of −3, it has 1 Si at 1.73 Å, 2 Al at 1.95 to 2.02 Å and 1 Ru at 2.02 Å, where Si had 4 Ru at 2.33 to 2.51 Å, 2 Si at 2.41 Å and 1 Al at 2.67 Å (of which 3 Ru are now 3.09 to 3.78 Å away, 1 Al is now 3.67 Å away and 1 Si is now 3.51 Å away), and lies 1.6 Å off the site.", "At a charge of −3 a carrier has a wide orbital, which in so small a cell gains up to 0.12 eV too much by exchange with itself, so it may be bound that much less.", "This method has missed carriers that trap themselves on low-spin Co in its oxides, so it may miss one on Ru here, and a level near a band edge may in truth be deeper. Not every starting structure settled in the search for a distortion that traps a hole at a charge of −1, so a lower state at a charge of 0 may have been missed."], "on_the_method": {"known_error": "Twenty donors' levels were 0.13 eV from measured ones on average, but the eight deeper than 0.1 eV were 0.3 off and the worst 1.2."}}, "run_times": {"this_property": ["Our DFT code, r²SCAN single point (16 atoms, 45 k-points): 10 s on 4 vCPUs (AMD EPYC).", "Our DFT code, HSE06 single point with band energies, 2 runs (16 atoms, 72 k-points): 4.1 min (bands at 5 k-points) and 4.9 min (bands at 7 k-points) on 16 vCPUs (AMD EPYC).", "Our DFT code, r²SCAN single point with band energies (16 atoms, 96 k-points, bands at 4 k-points): 7 s on 16 vCPUs (AMD EPYC).", "Our DFT code, r²SCAN DFPT permittivity and Born charges with their ground state (16 atoms, 45 k-points): 2.4 min on 16 vCPUs (AMD EPYC).", "Our DFT code, r²SCAN DFPT Γ-point phonons with their ground state (16 atoms, 45 k-points): 44 s on 16 vCPUs (AMD EPYC).", "pydefect, finite-size charge corrections, 24 runs: 2 to 3 s each on 4 vCPUs (AMD EPYC), summing to 64 s.", "Its runs, timed or not, include those on the perfect crystal, and the semilocal search for the defect's structures."]}}